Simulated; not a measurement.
{"formula": "RuRh3In4", "space_group": "P4/mmm", "property": "plasma frequency and Fermi velocity", "method": {"name": "r²SCAN", "program": "The DFT code and BoltzTraP2 26.3.1", "known_error": "In our tests on 28 metals, its plasma frequencies missed the measured ones by 13% in the median and were mostly too high, most of all in the magnets Fe and FeSn, at 1.7 and 2.6 times the measured."}, "notes": ["BoltzTraP2 interpolated the bands from 363 irreducible k-points. The sums over the Fermi surface are at 300 K, without spin–orbit coupling. The plasma frequency is Drude's, unscreened. All electrons are taken to have one mean free path λ, which isn't calculated. Correlations that make electrons heavier are left out."], "values": {"plasma_frequency_eV": 4.09, "rms_fermi_velocity_1e5_m_per_s": 6.59, "resistivity_times_mean_free_path_1e-16_ohm_m2": 21.6, "lowest_plasma_frequency_eV": 3.99, "highest_plasma_frequency_eV": 4.14, "resistivity_times_mean_free_path_along_best_axis_1e-16_ohm_m2": 20.8, "resistivity_times_mean_free_path_along_worst_axis_1e-16_ohm_m2": 23.4}, "structure": {"cell": {"a": 3.208, "c": 12.762}, "sites": [["Ru", "1a", 0, 0, 0], ["Rh", "1b", 0, 0, 0.5], ["Rh", "2g", 0, 0, 0.2515], ["In", "2h", 0.5, 0.5, 0.1227], ["In", "2h", 0.5, 0.5, 0.3741]], "relaxed_in": "r²SCAN", "starting_structure": "a calculated one from the Alexandria database"}, "ground_state": {"method": "r²SCAN", "program": "dft", "energy_above_hull_meV_per_atom": 31, "magnetic_order": "none"}, "notes_on_the_results": {"notes": ["The plasma frequency is 4.14 eV in the ab plane and 3.99 along c, with a root mean square of 4.09. On their own k-mesh, these sums have 0.24 states per eV and atom at the Fermi level.", "The resistivity times λ is 20.8 × 10⁻¹⁶ Ω m² in the ab plane and 23.4 along c, with a harmonic mean of 21.6."]}, "run_times": {"this_property": ["r²SCAN single point with band energies, 2 runs (8 atoms, 324 k-points): 14 s (bands at 72 k-points) and 18 s (bands at 162 k-points) on 4 vCPUs (AMD EPYC).", "r²SCAN single point with band energies, 3 runs (8 atoms, 324 k-points): from 11 s (bands at 363 k-points) to 14 s (bands at 320 k-points) on 16 vCPUs (AMD EPYC), summing to 38 s.", "BoltzTraP2, band interpolation and Boltzmann transport, 3 runs (8 atoms, 10 bands): from 8 s (72 irreducible k-points) to 10 s (363 irreducible k-points) on 4 vCPUs (Intel Xeon), summing to 27 s.", "Together these used 14 vCPU-minutes."]}}